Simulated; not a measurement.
{"formula": "GeH3SCl3", "space_group": "Cm", "property": "effective masses", "method": {"name": "r²SCAN+rVV10 without spin–orbit coupling or phonons, as the bare bands' conductivity masses, averaged over each edge's carriers at 300 K", "program": "The DFT code and BoltzTraP2 26.3.1", "known_error": "We have no test on crystals of molecules, whose masses depend strongly on the functional, and whose real carriers often hop as small polarons."}, "notes": ["A carrier's mass is the harmonic mean over directions.", "The distance to the next band is the least at one k-point, among the states within 0.1 eV of the edge.", "Coordinates of k are in the reciprocal axes of the conventional cell.", "The remaining notes are on the crystal's structure and ground state.", "In a crystal of molecules, the gap in r²SCAN+rVV10 was typically 35 to 45% narrower than by G₀W₀ in our tests."], "caution": "The crystal's structure or ground state is in some doubt; see the notes after the results.", "values": {"electron_mass_mₑ": 0.65, "electron_masses_by_direction_mₑ": {"along b": 0.56, "normal to the bc plane": 0.64, "along c": 0.8}, "electron_density_of_states_mass_mₑ": 1.4, "effective_density_of_conduction_states_at_300_K_per_cm3": 4.3e+19, "conduction_bottom_at": "zone-boundary point k = (0, 1, 0.5)", "distance_to_the_next_conduction_band_eV": 0.0, "hole_mass_mₑ": 0.31, "hole_masses_by_direction_mₑ": {"at 5° from [10−1]": 0.3, "across that direction": 0.32}, "hole_density_of_states_mass_mₑ": 0.3, "effective_density_of_valence_states_at_300_K_per_cm3": 4.2e+18, "valence_top_at": "zone-boundary point k = (0, 1, 0.5)", "distance_to_the_next_valence_band_eV": 2.31}, "structure": {"cell": {"a": 7.516, "b": 7.796, "c": 5.362, "beta": 91.31}, "sites": [["Ge", "2a", 0, 0, 0], ["H", "2a", 0.3828, 0, 0.3629], ["H", "4b", 0.1103, 0.3721, 0.33], ["S", "2a", 0.5442, 0, 0.4834], ["Cl", "2a", 0.9949, 0, 0.5639], ["Cl", "4b", 0.2206, 0.2203, 0.0418]], "relaxed_in": "r²SCAN+rVV10", "starting_structure": "a calculated one from the Alexandria database"}, "ground_state": {"method": "r²SCAN+rVV10", "program": "dft", "energy_above_hull_meV_per_atom": 26, "magnetic_order": "none"}, "notes_on_the_results": {"notes": ["The remaining notes are on the crystal's structure and ground state.", "The crystal's relaxation moved far from the starting structure.", "The crystal's relaxation began in space group P1 with 8 atoms in the primitive cell, and ended within 0.03 Å of the higher symmetry of space group Cm."]}, "run_times": {"this_property": ["r²SCAN+rVV10 single point with band energies, 5 runs (8 atoms, 54 k-points): from 8 s (bands at 320 k-points) to 13 s (bands at 261 k-points) on 16 vCPUs (Intel Xeon), summing to 54 s.", "r²SCAN+rVV10 single point with band energies (8 atoms, 54 k-points, bands at 1 k-point): 9 s on 4 vCPUs (Intel Xeon).", "BoltzTraP2, band interpolation and Boltzmann transport (8 atoms, 4 bands, 690 irreducible k-points): 9 s on 4 vCPUs (Intel Xeon).", "Together these used 16 vCPU-minutes."]}}